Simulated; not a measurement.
{"conductor": "CuAl2 (θ phase)", "grain_boundary": "asymmetric 56° boundary (-7 -3 2)/(-3 -1 6)", "series": ["Asymmetric high-angle grain boundaries in CuAl2 (θ phase)"], "method_of_the_energies": "Plane-wave PAW DFT in our DFT code, at 0 K, without vibrations or spin–orbit coupling. The periodic cell has 240 atoms, and two boundaries about 15 Å apart, which an inversion makes alike. r²SCAN relaxed its atoms (to 0.015 eV/Å, on a coarser mesh, and without the program's test for saddles) and its third vector. The energies are single points on a mesh of 80 k-points in the whole zone, in 2 layers along the normal, with a Gaussian smearing of 0.15 eV extrapolated to none, and with the search for lower electronic states on. Those in PBEsol and RPBE are on r²SCAN's structures, scaled evenly to each method's own bulk volume. The plane waves fade out smoothly around 450 eV in r²SCAN, 450 eV in PBEsol and 450 eV in RPBE. The boundary's energy is the excess over the perfect crystal, strained as each grain is, on the same k-points in the plane, so that much of their error cancels.", "method_of_the_resistance": "Landauer transmission at zero bias between two semi-infinite perfect crystals, from plane-wave PAW DFT in our DFT code, in r²SCAN, PBEsol and LAK (the meta-GGA of Lebeda, Aschebrock and Kümmel), all on one structure. The junction's potential comes from a slab of 363 atoms, with about 15 Å or more of each crystal, k-points that span 38 Å or more, a Gaussian smearing of 0.1 eV and no search for lower electronic states. Each crystal's potential comes from a bulk run of its own. The plane waves fade out smoothly around 450 eV in r²SCAN, 360 eV in PBEsol and 570 eV in LAK. The conductance per area, G, is averaged over the electrons' energies at 300 K, with the atoms at rest, and is summed over 42 inequivalent k-points in r²SCAN, on a fixed mesh of 10×8. With G₁ and G₂ the perfect crystals' ballistic conductances, the specific resistance is 1/G − (1/G₁ + 1/G₂)/2, a formula that takes the arriving electrons' directions to be randomised. 1 fΩ m² is 10⁻¹⁵ Ω m². The junction is one boundary of the periodic cell, cut midway to the next on each side, and not relaxed again. The program's second, refined self-consistent run was left out.", "structure_found_by": "Learned potentials only proposed the structures. 4 independent searches, and one more from their best, made 14,578 trials on the learned NEP89 and PET-MAD-XS, many with annealing, that varied the grains' slide and the boundary's number of atoms, and exchanged unlike atoms, at the crystal's own composition. The learned PET-MAD ranked the best, and another learned potential annealed the lowest again. r²SCAN relaxed 15 candidates, and this is the lowest that ended soundly, as the relaxation's mesh ranked them. No larger repeat was tried, and the search kept the boundary to a layer about 10 Å thick.", "tests": "These tests began from our usual meshes, which have a single layer of k-points along the normal. We tested one randomly drawn high-angle boundary in each of nine conductors, in r²SCAN. Grains about 1.7 times as thick changed the energy by at most 3%. Outside MoSi2, they changed the resistance by 4% in Cu and by under 2% in the rest. In six, 18 Å of each crystal in place of 11, and a finer sum over k-points, each changed the resistance by under 1%. MoSi2's changed by 7% with a longer slab and by 2% with a finer sum. Searches twice as long, from other seeds, changed the energy by at most 1.9% for eight boundaries in elemental metals and eight in compounds, but two of their resistances by 5 and 9%. For one boundary each in CoAl, RhAl, IrAl, NiSi and NiSi2, 22 Å of each crystal in place of 15 changed the resistance by at most 0.4%, though a crystal's potential had strayed by up to 0.5 eV. On 15 ordered grain boundaries in 11 conductors, 25 Å of each crystal in the slab changed the resistance by at most 0.5%. As a second code, SIESTA with TBtrans repeated 21 of our smaller general boundaries and faults in PBEsol, on the same structures and by the same formula. Of those, 9 had guests, and all were drawn at random. Our DFT code's whole resistance differed from SIESTA's by a median 0.9%, and by at most 19%.", "lab_check": "We found no usable measurement of the resistance of a boundary or fault in such a compound. On elemental metals' clean boundaries this method missed its lab check, as in earlier studies, since real polycrystals resisted up to several times as much. These energies haven't been compared with measurements.", "geometry": {"chosen": "At random, from the boundaries with unlike planes on the two sides that fit a small periodic cell, are turned by over 15° and lie over 10° from a symmetric one. It stands for a general boundary, but isn't a draw from a real film's.", "lower grain": {"plane": "(-7 -3 2)", "along_x": "[1 -3 -1]"}, "upper grain": {"plane": "(-3 -1 6)", "along_x": "[-1 -3 -1]"}, "disorientation_deg": 56, "that_smallest_equivalent_rotation's_axis_from_the_boundary's_normal_deg": 62, "largest_strain_of_either_grain_in_the_plane_percent": 0.81, "r²SCAN_lattice_constants_A": [6.001, 6.001, 4.8]}, "energy_J_m2": {"r²SCAN": 0.42, "PBEsol": 0.46, "RPBE": 0.36}, "resistance": {"r²SCAN": {"specific_resistance_fOhm_m2": 0.883, "conductance_per_fOhm_m2": 0.5243, "perfect_crystal's_ballistic_conductance_per_fOhm_m2": {"lower grain": 0.931, "upper grain": 1.03}, "percent_of_channels_reflected": {"lower grain": 43.7, "upper grain": 49.0}, "percent_that_must_reflect_for_want_of_a_channel_at_the_same_wavevector_of_this_cell": {"lower grain": 3.0, "upper grain": 12.0}, "change_in_the_resistance_on_every_other_k_point_percent": 4.2}, "PBEsol": {"specific_resistance_fOhm_m2": 0.816, "conductance_per_fOhm_m2": 0.5548, "perfect_crystal's_ballistic_conductance_per_fOhm_m2": {"lower grain": 0.968, "upper grain": 1.06}, "percent_of_channels_reflected": {"lower grain": 42.7, "upper grain": 47.9}, "percent_that_must_reflect_for_want_of_a_channel_at_the_same_wavevector_of_this_cell": {"lower grain": 2.0, "upper grain": 11.0}, "change_in_the_resistance_on_every_other_k_point_percent": 2.7}, "LAK": {"specific_resistance_fOhm_m2": 0.919, "conductance_per_fOhm_m2": 0.5095, "perfect_crystal's_ballistic_conductance_per_fOhm_m2": {"lower grain": 0.913, "upper grain": 1.01}, "percent_of_channels_reflected": {"lower grain": 44.2, "upper grain": 49.4}, "percent_that_must_reflect_for_want_of_a_channel_at_the_same_wavevector_of_this_cell": {"lower grain": 3.0, "upper grain": 12.0}, "change_in_the_resistance_on_every_other_k_point_percent": 4.3}}, "its_range_across_methods_as_percent_of_their_mean": 11.7, "resistivity_that_one_such_boundary_across_a_line_every_10_nm_would_add_uOhm_cm": {"r²SCAN": 8.83, "PBEsol": 8.16, "LAK": 9.19}, "resistance_over_that_of_a_wall_that_scatters_every_electron_at_random": {"r²SCAN": 0.86, "PBEsol": 0.83, "LAK": 0.88}, "copper_by_the_same_methods": {"of": "the mean of six asymmetric high-angle grain boundaries", "specific_resistance_fOhm_m2": {"r²SCAN": 0.185, "PBEsol": 0.184, "LAK": 0.19}, "this_one's_over_that": {"r²SCAN": 4.8, "PBEsol": 4.4, "LAK": 4.8}}, "another_form_of_this_boundary": {"about": "In r²SCAN, the highest form on which one of the searches ended, as the relaxation's mesh ranked them.", "energy_J_m2": 0.45, "specific_resistance_fOhm_m2": 0.852}, "the_boundary": {"about": "In r²SCAN, against the perfect crystal with as many atoms. An atom is disturbed if its dozen or so nearest neighbours lie, as a root mean square, over 0.24 Å from their places on either side, where one of the wrong element counts as missing.", "repeat's_area_A2": 116.3, "excess_volume_A3_per_A2": -0.02, "disturbed_atoms_per_nm2": 46.4, "thickness_of_their_layer_A": 7.2, "change_in_pairs_within_2.96_A_per_nm2": {"Al–Al": 24.9, "Al–Cu": 1.7, "Cu–Cu": 1.7}, "shortest_distances_A": {"Al–Al": {"here": 2.47, "in_the_bulk": 2.7}, "Al–Cu": {"here": 2.36, "in_the_bulk": 2.56}, "Cu–Cu": {"here": 2.37, "in_the_bulk": 2.4}}, "roomiest_hole's_distance_to_its_atoms_A": {"here": 2.13, "in_the_bulk": 1.85}}, "structure": {"repeat_in_the_plane_A": [[9.7878, 0.0, 0.0], [-4.8193, 11.8875, 0.0]], "lower_crystal": {"fills_the_heights_below_A": -0.136, "vectors_A": [[-9.7878, 0.0, 0.0], [4.8193, -11.8875, 0.0], [-3.0782, -3.7273, 0.7459]], "atoms_A": [["Cu", 1.238, 2.971, 0.0], ["Cu", 0.652, 5.189, 0.746], ["Al", -1.814, 1.775, -2.679], ["Al", 2.449, 4.974, -1.05], ["Al", 1.28, 2.536, -2.509], ["Al", -0.645, 4.213, -1.22]]}, "atoms_between_A": [["Cu", 1.224, 2.968, -0.007], ["Cu", 3.744, 8.92, 0.007], ["Al", -1.846, 8.649, 0.287], ["Al", -4.194, 10.647, 0.323], ["Al", 1.281, 9.406, 0.437], ["Al", -1.115, 11.42, 0.49], ["Cu", 0.656, 5.19, 0.741], ["Cu", 3.143, 11.141, 0.748], ["Al", 4.896, 4.928, 1.02], ["Al", 2.546, 6.914, 1.064], ["Al", -1.797, 5.668, 1.178], ["Al", 5.622, 7.675, 1.246], ["Cu", 7.37, 1.466, 1.469], ["Cu", 0.078, 7.417, 1.48], ["Al", 1.77, 1.205, 1.756], ["Al", -0.545, 3.17, 1.806], ["Al", 2.557, 3.945, 1.923], ["Al", 4.867, 1.976, 1.927], ["Cu", 6.767, 3.662, 2.21], ["Cu", -0.546, 9.628, 2.225], ["Al", 1.225, 11.409, 2.391], ["Al", 3.798, 9.356, 2.507], ["Al", -3.048, 10.152, 2.723], ["Al", 9.277, 0.208, 2.752], ["Cu", 6.211, 5.88, 2.985], ["Cu", -1.205, 11.835, 3.003], ["Al", -1.791, 7.657, 3.188], ["Al", 0.697, 5.648, 3.216], ["Al", 1.431, 8.395, 3.427], ["Al", 3.754, 6.431, 3.431], ["Cu", 3.036, 2.191, 3.707], ["Cu", 5.61, 8.122, 3.796], ["Al", 7.378, 1.914, 3.984], ["Al", 4.958, 3.876, 3.998], ["Al", -1.633, 4.663, 4.15], ["Al", 0.607, 2.688, 4.249], ["Cu", 2.522, 4.468, 4.397], ["Al", 2.542, 10.842, 4.547], ["Cu", 5.064, 10.325, 4.659], ["Al", -0.542, 10.034, 4.733], ["Al", 4.939, 0.962, 4.824], ["Al", 1.999, 0.225, 4.988], ["Cu", 9.239, 0.66, 5.277], ["Al", -0.365, 7.097, 5.307], ["Cu", 2.021, 6.592, 5.311], ["Al", 6.169, 6.053, 5.423], ["Al", 3.989, 8.187, 5.701], ["Al", -2.918, 8.756, 5.856], ["Cu", 8.498, 2.997, 5.915], ["Cu", 1.544, 8.888, 5.929], ["Al", 2.941, 2.86, 6.076], ["Al", 6.046, 2.982, 6.35], ["Al", 0.557, 4.681, 6.39], ["Al", 3.8, 5.346, 6.588], ["Cu", 3.314, 10.531, 6.799], ["Al", 0.913, 11.239, 6.803], ["Cu", -1.833, 10.696, 6.909], ["Cu", 0.643, 2.152, 7.114], ["Al", -4.218, 11.289, 7.277], ["Al", -0.454, 8.755, 7.313], ["Al", -1.702, 6.339, 7.377], ["Al", 8.061, 1.058, 7.437], ["Cu", 5.648, 7.194, 7.54], ["Al", 2.845, 1.079, 7.789], ["Al", 1.731, 6.809, 7.904], ["Cu", 6.061, 4.845, 7.942], ["Cu", 4.131, 3.273, 8.275], ["Al", 8.257, 3.623, 8.305], ["Al", 4.174, 8.936, 8.353], ["Cu", 1.666, 9.245, 8.49], ["Al", 5.666, 1.38, 8.592], ["Al", -2.657, 8.884, 8.808], ["Al", 1.656, 3.694, 8.909], ["Al", -0.297, 10.903, 9.07], ["Cu", -0.094, 5.482, 9.113], ["Al", 3.953, 5.816, 9.181], ["Cu", -2.699, 11.288, 9.34], ["Al", 0.434, 1.3, 9.535], ["Al", 2.956, 11.105, 9.578], ["Al", -0.213, 7.919, 9.84], ["Al", 7.158, 5.94, 9.897], ["Cu", 7.759, 1.683, 9.899], ["Cu", 5.354, 7.661, 10.06], ["Al", 5.952, 3.559, 10.229], ["Al", 3.492, 1.438, 10.387], ["Al", 2.836, 8.092, 10.579], ["Al", 5.248, 10.177, 10.627], ["Cu", 3.48, 3.902, 10.682], ["Cu", 1.077, 9.863, 10.812], ["Al", -0.728, 3.672, 10.932], ["Al", 1.682, 5.696, 10.961], ["Al", 5.869, 0.49, 11.282], ["Al", -1.446, 10.281, 11.405], ["Cu", -0.741, 6.139, 11.478], ["Cu", 1.615, 0.215, 11.549], ["Al", -2.59, 7.929, 11.786], ["Al", 4.792, 5.871, 11.816], ["Al", 1.561, 2.728, 11.949], ["Al", 8.937, 0.653, 11.988], ["Cu", 7.178, 2.429, 12.188], ["Cu", 4.743, 8.373, 12.293], ["Al", 2.947, 10.161, 12.528], ["Al", 0.535, 8.096, 12.556], ["Al", 7.151, 4.915, 12.682], ["Al", 4.706, 2.868, 12.704], ["Cu", 2.902, 4.636, 12.941], ["Cu", 0.485, 10.6, 13.022], ["Al", 3.504, 0.502, 13.264], ["Al", -3.739, 10.316, 13.32], ["Al", 0.454, 5.085, 13.46], ["Al", 2.875, 7.138, 13.468], ["Cu", -1.353, 6.869, 13.716], ["Cu", 1.027, 0.931, 13.732], ["Al", -0.75, 2.716, 13.94], ["Al", 6.617, 0.657, 14.0], ["Al", -1.384, 9.369, 14.246], ["Al", 5.965, 7.298, 14.247], ["Cu", 6.579, 3.136, 14.425], ["Cu", 4.166, 9.101, 14.499], ["Al", 4.785, 4.923, 14.665], ["Al", 2.363, 2.865, 14.689]], "upper_crystal": {"fills_the_heights_above_A": 14.835, "vectors_A": [[-9.7878, 0.0, 0.0], [4.8193, -11.8875, 0.0], [-4.2604, 2.2178, 0.7399]], "atoms_A": [["Cu", 6.002, 3.855, 16.686], ["Cu", 5.411, 4.563, 18.904], ["Al", 2.356, 2.867, 14.73], ["Al", 5.964, 6.351, 17.16], ["Al", 4.782, 4.931, 14.706], ["Al", 3.537, 4.287, 17.184]]}}, "run_times": ["r²SCAN relaxation of the bulk, in our DFT code (6 atoms): 52 s on 16 vCPUs (AMD EPYC).", "r²SCAN relaxation of the two strained crystals, in our DFT code (6 atoms): 36 s on one H100.", "search for the boundary's low forms, on the learned potentials NEP89, PET-MAD-XS and PET-MAD, 5 runs: 6,015 to 6,041 s each on 32 vCPUs (AMD EPYC, Intel Xeon).", "anneals by molecular dynamics, and relaxations with a learned potential, and not DFT, 2 runs (240 to 258 atoms): 618 to 660 s each on one shared H100.", "r²SCAN relaxation of a form of the boundary, in our DFT code, 15 runs (240 to 258 atoms): 265 to 1,940 s each on 32 vCPUs (AMD EPYC, Intel Xeon).", "r²SCAN single points of the grains' perfect crystals, in our DFT code (6 atoms): 57 s on 16 vCPUs (Intel Xeon).", "r²SCAN single point of the bicrystal, in our DFT code, 2 runs (240 atoms): 77 to 81 s each on one H100.", "r²SCAN single points of the grains' perfect crystals, in our DFT code (6 atoms): 17 s on one H100.", "PBEsol relaxation of the bulk, in our DFT code (6 atoms): 36 s on 16 vCPUs (AMD EPYC).", "PBEsol single point of the bicrystal, in our DFT code (240 atoms): 49 s on one H100.", "PBEsol single points of the grains' perfect crystals, in our DFT code (6 atoms): 15 s on one H100.", "RPBE relaxation of the bulk, in our DFT code (6 atoms): 35 s on 16 vCPUs (AMD EPYC).", "RPBE single point of the bicrystal, in our DFT code (240 atoms): 50 s on one H100.", "RPBE single points of the grains' perfect crystals, in our DFT code (6 atoms): 17 s on one H100.", "r²SCAN transmission in our DFT code, 2 runs (363 atoms): 132 to 133 s each on one H100.", "PBEsol transmission in our DFT code (363 atoms): 127 s on one H100.", "LAK transmission in our DFT code (363 atoms): 194 s on one H100."]}